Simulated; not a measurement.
{"formula": "V12Al3Sn", "space_group": "Pmmm", "property": "altermagnetism and spin splitting", "method": {"name": "r²SCAN", "program": "dft", "known_error": "Its classing of a given order agreed with a second analysis for all 137 antiferromagnets in our tests, so it is as sure as the calculated order and structure."}, "notes": ["In the calculated order, spins are opposed in all of the V1–V1 pairs at 2.34 Å and in all of the V2–V2 pairs at 2.34 Å. An element's sites are numbered as they come in the structure. The real crystal's pattern can be another.", "The values leave out spin–orbit coupling.", "The remaining notes are on the crystal's structure and ground state.", "r²SCAN can give a metal moments that are too large, or that the real one lacks, and can choose the wrong order."], "caution": "The crystal's structure or ground state is in some doubt; see the notes after the results.", "values": {"is_altermagnet": false, "largest_spin_moment_within_a_sphere_μB": 1.09, "best_other_order_less_best_altermagnet_meV_per_magnetic_atom": -5.6}, "structure": {"cell": {"a": 4.873, "b": 4.867, "c": 9.644}, "sites": [["V", "2i", 0.2603, 0, 0], ["V", "2j", 0.2401, 0, 0.5], ["V", "2r", 0, 0.5, 0.1248], ["V", "2r", 0, 0.5, 0.3687], ["V", "4v", 0.5, 0.2397, 0.2419], ["Al", "1f", 0.5, 0.5, 0], ["Al", "2q", 0, 0, 0.2494], ["Sn", "1h", 0.5, 0.5, 0.5]], "relaxed_in": "r²SCAN", "starting_structure": "a calculated one from the Alexandria database"}, "ground_state": {"method": "r²SCAN", "program": "dft", "energy_above_hull_meV_per_atom": 86, "magnetic_order": "antiferromagnetic"}, "notes_on_the_results": {"notes": ["It isn't an altermagnet, since a translation takes one spin's atoms to the other's, which makes the two spins' bands the same at every k-point. Of the orders that were searched, the best altermagnet lies 5.6 meV per magnetic atom higher. That compares the best order of each sort on the structure and k-points of the search's rougher runs, and so leaves out what each gains by relaxing.", "The remaining notes are on the crystal's structure and ground state.", "In its magnetic order, a distortion shifts atoms by up to 0.02 Å, which is averaged out in the structure that is given."]}}